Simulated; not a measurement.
{"formula": "Cr2Pd6Cu", "space_group": "Fmmm", "property": "magnetic ground state among collinear orders", "method": {"name": "r²SCAN", "program": "dft", "known_error": "On metals of V to Ni other than oxides and halides in our tests, it told rightly whether a magnet has a net moment or is an antiferromagnet in 82 of 96, made strong magnets' net moments 14% too large on average, and gave moments to 13 of 22 that have no magnetic order."}, "notes": ["The moments are spins alone, and a site's is that within a sphere whose radius is about 0.4 of its atom's shortest bond.", "r²SCAN puts the magnetic metals Cr, Fe and Co too low in energy beside many of their compounds, so one that has been made can seem unstable, most of all where that element is among its competing phases.", "r²SCAN can give a metal moments that are too large, or that the real one lacks, and can choose the wrong order."], "caution": "Some of these results are doubtful; see the notes after them.", "values": {"magnetic_order": "antiferromagnetic", "kind_of_order_is_decided_in_this_method": true, "net_moment_μB_per_formula_unit": 0.0, "site_moments_μB": {"Cr": [3.13, -3.13]}, "list_of_orders": [{"order": "the ground state's order (spins opposed in all of the Cr–Cr pairs at 2.92 Å, none at 3.78 Å and all at 5.87 Å)", "energy_meV_per_magnetic_atom": -109}, {"order": "spins opposed in all of the Cr–Cr pairs at 2.92 Å, all at 3.78 Å and all at 5.87 Å", "energy_meV_per_magnetic_atom": -100}, {"order": "spins opposed in all of the Cr–Cr pairs at 2.92 Å, all at 3.78 Å and none at 5.87 Å", "energy_meV_per_magnetic_atom": -97}, {"order": "spins opposed in all of the Cr–Cr pairs at 2.92 Å, none at 3.78 Å and none at 5.87 Å", "energy_meV_per_magnetic_atom": -96}, {"order": "parallel spins", "energy_meV_per_magnetic_atom": 0}]}, "structure": {"cell": {"a": 3.916, "b": 11.231, "c": 11.724}, "sites": [["Cr", "8i", 0, 0, 0.3356], ["Pd", "8h", 0, 0.3403, 0], ["Pd", "16m", 0, 0.1596, 0.1662], ["Cu", "4a", 0, 0, 0]], "relaxed_in": "r²SCAN", "starting_structure": "a calculated one from the Alexandria database"}, "ground_state": {"method": "r²SCAN", "program": "dft", "energy_above_hull_meV_per_atom": 10}, "notes_on_the_results": {"notes": ["By their coarse meshes of k-points, the list's energies can be several meV off.", "Spins are opposed in all of the Cr–Cr pairs at 2.80 Å and in none at 3.85 Å. The spins form alternating (100) layers, 2.0 Å apart.", "This is the lowest state found from ten collinear starts. The list's distances and energies, per Cr, are from rougher runs with fewer k-points, on the structure relaxed from parallel spins. With the two compared states relaxed and with the full k-points, this state lies 134 meV per Cr below parallel spins. The list leaves out further states, from −73 up."]}}